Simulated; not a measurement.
{"formula": "BaAsSe3", "space_group": "P2_1/c", "property": "point defect", "of": {"defect": "O on Se's site", "site": ["Se", "4e", 0.1269, 0.1938, 0.9536]}, "method": {"name": "r²SCAN+rVV10 supercell at one k-point, searched from several starting structures in PBEsol, corrected for its size, and set against HSE06's band edges", "program": "VASP 6.6.1, with our DFT code for the band edges and the permittivity, and pydefect 0.10.1 for the correction", "known_error": "This sort of defect wasn't checked systematically, but donors' levels deeper than 0.1 eV were 0.4 eV from measured ones on average, and anion vacancies' 0.6 eV, and localised holes were up to 0.8 eV too deep; formation energies were 0.5 eV off for Schottky and Frenkel pairs, nearly all in halides, and a like calculation of neutral oxygen vacancies was 0.8 eV off."}, "notes": ["Charges from +2 to −2 were calculated, in a supercell of 60 atoms whose images lie 10.9 Å apart. There, at one mean-value k-point, away from Γ, VASP relaxed 20 defect structures with PBEsol, and then, with r²SCAN+rVV10, the best at each charge that the defect held. A relaxation stops, often at its first step in the second functional, once it is predicted to gain under 4 meV more in the first or 8 meV in the second, and that gain is counted. One that runs out of steps may have up to 50 meV left. The size correction (after Kumagai and Oba) uses a static permittivity of 9.6 to 11.0 by axis. Of three sites it is on the one that is lowest at a charge of 0, by 0.24 and 0.37 eV in PBEsol. Its other charges were started only there, and on another site its levels may differ.", "O₂ is taken as no richer than at 1000 K and 1 bar, and all else is at 0 K.", "The remaining notes are on the crystal's structure and ground state.", "The gap in r²SCAN+rVV10 is typically 20 to 30% too narrow, by our tests."], "caution": "Some of these results are doubtful; see the notes after them.", "structure": {"cell": {"a": 7.187, "b": 8.158, "c": 12.392, "beta": 124.15}, "sites": [["Ba", "4e", 0.207, 0.1025, 0.2495], ["As", "4e", 0.1257, 0.614, 0.067], ["Se", "4e", 0.1269, 0.1938, 0.9536], ["Se", "4e", 0.2936, 0.7083, 0.965], ["Se", "4e", 0.3602, 0.5047, 0.2722]], "relaxed_in": "r²SCAN+rVV10", "starting_structure": "a calculated one from the Alexandria database"}, "values": {"host_band_gap_eV": 2.42, "stable_charges": [1, 0], "further_charges_may_be_stable": true, "transition_levels": [{"charges": "+1/0", "above_valence_band_eV": 0.04, "below_conduction_band_eV": 2.38}], "formation_energy_with_fermi_level_at_valence_band_top_eV": {"+1": 0.53, "0": 0.56}, "formation_energy_with_fermi_level_in_mid_gap_eV": 0.56, "growth_for_these_energies": {"favours_the_defect": "most", "chemical_potentials_from_elements_at_0_K_eV": {"O": -2.19, "Se": 0.0}, "in_equilibrium_with": ["the phases into which the crystal would decompose, in its place", "elemental Se", "solid Ba₂As₂Se₅ from the Materials Project", "solid As₂Se₃ from the Materials Project", "solid Ba₃(AsO₄)₂ from the Materials Project"]}, "unpaired_electrons": {"+1": 1, "0": 0}}, "ground_state": {"method": "r²SCAN+rVV10", "program": "our DFT code", "energy_above_hull_meV_per_atom": 11, "magnetic_order": "none"}, "notes_on_the_results": {"notes": ["Aligned by the mean electrostatic potential, HSE06's valence-band top lies 0.28 eV below r²SCAN+rVV10's, and its conduction-band bottom 0.29 eV above r²SCAN+rVV10's, whose gap is 1.84 eV with the supercell's settings. Unless it is said below, a deep level stays put while those edges move, so its depth changes by that edge's shift.", "At the level (+1/0) the hole is localised on and around one Se (one with 1 As and 3 Ba neighbours), though it is at the point of spreading. Its energy is taken from the orbital that it empties, in the distorted cell with that orbital filled, since r²SCAN would spread it out, and moves with the valence-band top from r²SCAN to HSE06. In our tests holes that spread this far over their neighbours came out 0.2 to 0.3 eV too deep in a cell of the usual size.", "At a charge of 0, it has 1 As at 1.72 Å, where Se had 1 As at 2.30 Å, and lies 0.9 Å off the site. At a charge of −2, it has 1 As at 1.76 Å, where Se had 1 As at 2.30 Å, and lies 1.1 Å off the site, and one As atom has moved 0.8 Å towards the defect's site. At a charge of +1 the defect has the localised hole. 28% of its orbital is on one Se, with 35% in all on three more Se, up to 7.4 Å away. The first Se's bond to As, of 2.30 Å, lengthens by 0.05 Å, and its 3 bonds to Ba, of 3.42 to 4.06 Å, lengthen by between 0.02 and 0.12 Å. Farther out, one Se at 3.52 Å moves most, by 0.21 Å inwards.", "These energies put the crystal 11 meV per atom above its competing phases of other formulas, which is within the functional's error, so it is taken as level with them, which narrows the chemical potentials' range or fixes them.", "The following capture's numbers are only for information, and aren't settled, since the energy of one of its two charges isn't. At a charge of −2 the defect can capture a hole from the valence-band top, which frees 2.01 eV. The atoms then move, by 14.8 amu^½ Å in mass-weighted distance, and give 0.73 eV to phonons, so the emission peaks at 1.28 eV. Of that relaxation, 0.09 eV is the correction for the cell's size, mostly for the ions' polarisation beyond it. The motion and its forces are only those within the cell. By the forces that set off that motion, the phonons' mean energy is 23 meV, and so the Huang–Rhys factor is 32. That makes the band 0.30 eV wide at half its height in the cold, and 0.47 eV at 300 K. The two states' parabolas cross 0.57 eV up, which is the classical barrier to capture without light. Any error in HSE06's gap passes into these energies. This capture is at the level (−1/−2), 2.01 eV above the valence-band top and 0.41 eV below the conduction-band bottom. That isn't among the levels above, since the state at a charge of −1 misses being stable by 0.11 eV where it comes nearest. In that state, with one unpaired electron and 78% of the atoms' spin on five Se and two As, it has 1 As at 1.74 Å, where Se had 1 As at 2.30 Å, and lies 1.0 Å off the site.", "At a charge of −2, but for the move of the conduction-band bottom to HSE06's, electrons are bound hardly more deeply than in the perfect crystal, if at all, and may lie on the host. So that charge isn't counted. Whether a charge more negative than 0 is stable isn't known, since that turns on an energy that this method can't give.", "These numbers aren't settled, and are only for information. With the Fermi level at the valence-band top, the formation energy came out at 2.80 eV at a charge of −1 and 4.80 eV at −2. Counted from the valence-band top, the runs put the level (0/−2) at 2.12 eV.", "At a charge of +1 the hole is no deeper than so loose a carrier can come out too deep, so it may not be localised at all. The level (+1/0) lies so near the valence-band top that the charge +1 may not be stable. An electron that might trap itself beside it wasn't sought. Only the nearest neighbours are listed, so longer bonds may be left out. HSE06 often makes so wide a gap too narrow, by a few tenths of an eV or, in the widest, by over 2 eV, so levels may lie further from one edge or both than is given, and one just inside the true gap may be missed. The edges' error also passes into the formation energies of charged states, and of those with a shallow or localised carrier."]}, "run_times": {"this_property": ["Our DFT code, r²SCAN single point (20 atoms, 24 k-points): 21 s on 4 vCPUs (AMD EPYC).", "Our DFT code, r²SCAN single point (20 atoms, 72 k-points): 15 s on 16 vCPUs (AMD EPYC).", "Our DFT code, r²SCAN single point with band energies, 4 runs (20 atoms): from 12 s (36 k-points, bands at 4 k-points) to 21 s (24 k-points, bands at 36 k-points) on 16 vCPUs (AMD EPYC), summing to 71 s.", "Our DFT code, HSE06 single point with band energies (20 atoms, 24 k-points, bands at 5 k-points): 5.6 min on 32 vCPUs (AMD EPYC).", "Our DFT code, r²SCAN DFPT Γ-point phonons, permittivity and Born charges with their ground state (20 atoms, 24 k-points, further k-points of its own for the field's response): 2.4 min on 16 vCPUs (AMD EPYC).", "pydefect, finite-size charge corrections, 22 runs: 2 to 5 s each on 4 vCPUs (AMD EPYC), summing to 52 s.", "Its runs, timed or not, include those on the perfect crystal, and any on an element, but not those behind its hull of competing phases."]}}